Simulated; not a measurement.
{"property": "XPS core-level shifts at a defect", "host": "zinc-blende GaAs", "formula": "GaAs", "space_group": "F-43m", "defect": "C on a site of As next to Se on a site of As", "symbol": "C_As–Se_As(0)", "charge": 0, "series": ["Core-level shifts of C in zinc-blende GaAs", "Core-level shifts of Se in zinc-blende GaAs", "Core-level shifts of the host's atoms around a guest on a site of As next to Se on a site of As in zinc-blende GaAs"], "method": "Every value is calculated by DFT, and not measured, in the plane-wave PAW program VASP 6.6.1. The cell has 216 sites, on a lattice from r²SCAN in our DFT code, with one mean-value k-point, a cutoff of 410 eV, a finer grid for the density than usual and the PAW files As_GW, C, Ga_GW and Se_GW. The Ga that gets a hole has Ga_d_GW instead, whose d shell is in the valence, both with the hole and without, but not in the relaxation or the table of atoms. The start is the lowest state of this charge in an earlier search of many sites, shapes and spins, in r²SCAN and HSE06. Its relaxation is in the meta-GGA r²SCAN, as a closed shell. That state's bonds, charges and core levels are used to choose at most three atoms, within 5.5 Å of the defect. On that structure, r²SCAN, the screened hybrid HSE06 and the GGA PBEsol give each one's binding energy as the difference of two total energies (ΔSCF), without and with a whole core hole. Its electron leaves the cell, the valence electrons relax, and the atoms and the other core electrons are held. The hole has no spin, and there is no spin–orbit coupling. Such an energy holds a constant of the PAW file, so only its shift is given, from a reference in the same supercell. Our own code aligns each cell with the perfect one by its far atoms' core levels, and takes out the potential of a charged defect's images, as Kumagai and Oba's point charges (Phys. Rev. B 89, 195205) in the crystal's calculated static permittivity. Bader charges are from critic2, with the smooth valence density summed in the whole density's basins, so they can differ from all-electron ones. The warm-ups start from neutral atoms' density, which in a charged cell draws a harmless warning from VASP's mixer (BRMIX).", "definitions": "A positive shift is to a higher binding energy. It's that between two peaks of one sample, with one Fermi level, in the limit of few defects. A defect that moves the Fermi level also moves all the peaks together, which isn't counted. A charged defect's own potential is counted, with no screening by free carriers or by a nearby defect of the other sign. The initial-state part is from the Kohn–Sham core level in the ground state, and the screening part is the rest, which is negative where the electrons screen the hole better than at the reference. The final state is the one that an SCF with a closed shell reached, and there are no satellites, widths or intensities. Few atoms lie beside a dilute defect, so a shift doesn't show that its peak could be seen. A small v is a vacancy.", "lab_check": "This method missed its lab check, whose mark was a mean miss of 25%. On 36 shifts of a host's atom with one or two known bonds changed, r²SCAN's mean miss was 0.63 eV, or 56% of the measured shifts' mean size (59% in HSE06 and 52% in PBEsol). Of the 34 that were measured at 0.3 eV or more, it gave 33 the right sign and 1 almost no shift, but it gave the smaller shift of Si–H in silicon the wrong sign. All are lines of O, C, Si, Ge or As, so no metal's line was checked, and none was measured at a lone defect in a bulk crystal. They are of the same bond at a surface, at an interface or in a film, where its strain, screening and charge differ. Our shift was too large in 13 of the 14 where our defect was charged (mostly O–H), and too small in 15 of the 22 where it was neutral. On 6 shifts between two forms of a guest, mostly in heavily doped or implanted samples, r²SCAN's mean miss was 2.55 eV (89%), with every sign right. Most of that miss is from two shifts in SiO₂ between forms of opposite charge, which it made about 2.5 times too large.", "known_error": "In our tests in r²SCAN, a cell about twice as large moved 35 shifts at 16 charged defects by a mean 0.02 eV (1.5% of their mean size) and at most 0.08, and 12 shifts at 6 neutral ones by a mean 0.04 eV (6%) and at most 0.15, at a deep defect in silicon. A cutoff of 600 eV with harder PAW files for the light elements moved 20 shifts by a mean 0.01 eV (0.7%). Like atoms' core levels in the perfect cells differ by up to 0.04 eV, and mostly by under 0.01, so a shift of under 0.1 eV means little. Searching 61 defects again, with three times the random moves, found a lower state at 7 of their 183 stable charges (4%).", "notes": ["With one k-point, atoms that should be alike beside a deep defect in silicon can differ in their places and shifts, and the most shifted of them is the one given. This host's narrow gap probably gives it the same error."], "lines": [{"line": "C 1s", "atom": "C1", "which": "the defect's own C", "neighbours_in_r²SCAN": "4 Ga at 2.02 to 2.06 Å", "Bader_charge_in_r²SCAN_e": -1.24, "against": "the line of C_As(-1) in the same crystal", "shift_eV": {"r²SCAN": 0.29, "HSE06": 0.3, "PBEsol": 0.27}, "agreement_between_methods": "The three methods agree on the sign. They span 0.03 eV, or 10% of their mean size.", "parts_in_r²SCAN_eV": {"initial_state": 0.29, "screening": 0.0}, "alignment_and_images_included_in_r²SCAN_eV": 0.17, "reference_sites_in_r²SCAN": [{"neighbours": "4 Ga at 2.05 Å", "Bader_charge_e": -1.24}]}, {"line": "Se 3d", "atom": "Se2", "which": "the defect's own Se", "neighbours_in_r²SCAN": "4 Ga at 2.54 to 2.69 Å", "Bader_charge_in_r²SCAN_e": -0.75, "against": "the line of Se_As(+1) in the same crystal", "shift_eV": {"r²SCAN": -0.34, "HSE06": -0.35, "PBEsol": -0.32}, "agreement_between_methods": "The three methods agree on the sign. They span 0.03 eV, or 9% of their mean size.", "parts_in_r²SCAN_eV": {"initial_state": -0.34, "screening": 0.0}, "alignment_and_images_included_in_r²SCAN_eV": -0.2, "reference_sites_in_r²SCAN": [{"neighbours": "4 Ga at 2.56 Å", "Bader_charge_e": -0.73}]}, {"line": "Ga 2p", "atom": "Ga3", "which": "the Ga whose bonds the defect changes most, or one of several such, which is on or near a site of its own, 2.0 Å from the nearest part of the defect", "neighbours_in_r²SCAN": "1 C at 2.02 Å, 2 As at 2.49 Å and 1 Se at 2.69 Å", "Bader_charge_in_r²SCAN_e": 0.85, "against": "the line of Ga in the perfect crystal", "shift_eV": {"r²SCAN": 0.24, "HSE06": 0.26, "PBEsol": 0.21}, "agreement_between_methods": "The three methods agree on the sign. They span 0.05 eV, or 21% of their mean size.", "parts_in_r²SCAN_eV": {"initial_state": 0.12, "screening": 0.12}, "alignment_and_images_included_in_r²SCAN_eV": -0.03, "reference_sites_in_r²SCAN": [{"neighbours": "4 As at 2.45 Å", "Bader_charge_e": 0.67}]}], "structure_in_r²SCAN": {"shape": "One C lies on a 4-fold site of As, with 4 Ga at 2.02 to 2.06 Å. One Se lies on a 4-fold site of As, with 4 Ga at 2.54 to 2.69 Å. Those two atoms are 3.95 Å apart.", "largest_force_eV_per_Å": 0.01, "triplet_above_the_closed_shell_at_this_structure_and_k_point_eV": 1.52, "references": {"C_As(-1)": "One C lies on a 4-fold site of As, with 4 Ga at 2.05 Å.", "Se_As(+1)": "One Se lies on a 4-fold site of As, with 4 Ga at 2.56 Å."}, "primitive_cell_Å": ["2.8340 -2.8341 0.0000", "-2.8340 0.0000 -2.8340", "2.8340 2.8341 0.0000"], "supercell_matrix": [[3, 6, 3], [3, 0, 3], [3, 0, -3]], "nearest_image_Å": 17}, "run_times": ["r²SCAN relaxation in VASP, with core levels and a triplet's single point, 3 runs (216 atoms): 892 to 1,031 s each on 16 vCPUs (AMD EPYC, Intel Xeon).", "r²SCAN relaxation of the perfect cell in VASP, with core levels (216 atoms): 655 s on 16 vCPUs (AMD EPYC).", "r²SCAN single point in VASP, and its Bader charges in critic2, 4 runs (216 atoms): 688 to 976 s each on 16 vCPUs (AMD EPYC, Intel Xeon).", "r²SCAN single points without a core hole and with each, in VASP, from a semilocal warm-up, 6 runs (216 atoms): 730 to 1,607 s each on 16 vCPUs (AMD EPYC, Intel Xeon).", "HSE06 single point without a core hole, in VASP, from a semilocal warm-up, 6 runs (216 atoms): 1,531 to 2,941 s each on 16 vCPUs (AMD EPYC, Intel Xeon).", "HSE06 single point with a core hole, in VASP, from a semilocal warm-up, 7 runs (216 atoms): 1,613 to 3,522 s each on 16 vCPUs (AMD EPYC, Intel Xeon).", "PBEsol single points without a core hole and with each, in VASP, from a semilocal warm-up, 6 runs (216 atoms): 545 to 1,236 s each on 16 vCPUs (AMD EPYC).", "PBEsol single point without a core hole, in VASP, from a semilocal warm-up (216 atoms): 140 s on 16 vCPUs (Intel Xeon)."]}